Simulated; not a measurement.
{"formula": "ReCl6", "space_group": "R-3", "property": "orbital make-up of the electronic states", "method": {"name": "r²SCAN+rVV10, with Löwdin's projections of the states", "program": "our DFT code", "known_error": "In our tests on 61 crystals, our DFT code and VASP agreed within 0.05 eV on a centre and 1 point on a share nine times in ten, but another choice of orbitals often changes a share by 10 to 60% of itself, and typically moves a centre by 0.1 eV, or by 0.3 for an early metal's d and 0.7 for a metal's p."}, "notes": ["Our DFT code projects the states on free atoms' orbitals, made orthogonal by Löwdin's method, and our own script averages over energy, so counts and shares are approximate.", "A shell's centre is the mean energy of the middle 80% of its filled states, over all its element's atoms, and its marks are the means around their 10% and 90% points. Its count includes its share of the bonds, so a formally empty shell has one too.", "Energies are from the Fermi level, and states are counted down to −12 eV, or −17 for Cl 3p. A shell may have gaps between its marks, so its centre is a mean and needn't be a level. Weight in a distant band can pull a mark far out, and the centre too.", "Densities of states are of both spins, and are converged to about 5%, except beside narrow peaks and in dips. Those at the Fermi level are averaged over about 0.1 eV, so beside a steep edge they take in its tail.", "The rest of the states lies in shells that aren't named, such as most elements' outer s, or in no orbital, as between the atoms. Most metals' empty p shells aren't projected on, so their neighbours' counts and shares take in part of that weight.", "These states are calculated without spin–orbit coupling, which would split Re 5d.", "The remaining notes are on the crystal's structure and ground state.", "The crystal's molecules are separate and have unpaired electrons, so the run could miss a gap that needs those to stay on their own molecules, or the molecules to distort or pair up.", "Without a U, r²SCAN+rVV10 can turn an insulating oxide or halide with moments into a metal.", "The magnetic orders were compared without spin–orbit coupling, which is strong on Re, and can change which is lowest.", "r²SCAN+rVV10 can give a metal moments that are too large, or that the real one lacks, and can choose the wrong order."], "caution": "The crystal's structure or ground state is in some doubt; see the notes after the results.", "values": {"filled_shells": {"Re 5d": {"electrons_per_atom": 4.7, "centre_eV": -4.58, "lower_mark_eV": -5.6, "upper_mark_eV": -1.0}, "Cl 3p": {"electrons_per_atom": 5.2, "centre_eV": -2.89, "lower_mark_eV": -5.4, "upper_mark_eV": -1.3}}, "states_at_the_fermi_level_per_eV_per_atom": 0.5, "mean_states_per_eV_per_atom_in_ranges_from_the_fermi_level": {"−1.5 to 0 eV": 0.66, "−0.3 to 0 eV": 0.44, "0 to 0.3 eV": 0.58, "0 to 1.5 eV": 0.48}, "shares_at_the_fermi_level_percent": {"Cl 3p": 50, "Re 5d": 48, "the rest": 2}, "states_at_the_fermi_level_per_eV_per_atom_of_its_element": {"Re 5d": 1.69, "Cl 3p": 0.29}}, "structure": {"cell": {"a": 5.942, "c": 16.279}, "sites": [["Re", "3a", 0, 0, 0], ["Cl", "18f", 0.0049, 0.3163, 0.0806]], "relaxed_in": "r²SCAN+rVV10", "starting_structure": "a calculated one from the Materials Project"}, "ground_state": {"method": "r²SCAN+rVV10", "program": "our DFT code", "energy_above_hull_meV_per_atom": 0, "magnetic_order": "ferromagnetic"}, "notes_on_the_results": {"notes": ["Within 1.5 eV of the Fermi level the density of states, per eV and atom and averaged over about 0.1 eV, is highest (2.45) at −1.35 eV. It stays above half of that from −2.43 to −1.12 eV, which reaches beyond those 1.5 eV. Unaveraged, it is under 0.002, as in a gap or a very light band, from about −1.03 to −0.48 eV.", "The remaining notes are on the crystal's structure and ground state.", "The Re ions lie on a symmetry axis and, by a rough count from the net moment, may have their d level partly filled. Uniform strains that split it led to no clearly lower state, but no run started from a Jahn–Teller distortion that alternates from ion to ion. So r²SCAN+rVV10 could have missed a gap that needs such a distortion, or an order of the orbitals or charges."]}, "run_times": {"this_property": ["Our DFT code, r²SCAN+rVV10 single point with density of states (7 atoms, 7×7×7 k-mesh, 14×14×14 k-mesh for the density of states, spin-polarised): 37 s on 16 vCPUs (AMD EPYC)."]}}